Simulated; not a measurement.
{"formula": "LaB2O4F", "space_group": "Pbca", "property": "shifts of the vibrations at Γ with pressure", "method": {"name": "harmonic modes at Γ, from force constants by perturbation theory in r²SCAN, in cells with 2% less and more volume, with the shape and atoms relaxed", "program": "The DFT code, with our own scripts for the modes and their slopes", "known_error": "In our tests on 14 insulators without moments, half of 62 measured slopes, all under 10 cm⁻¹ per GPa, were met within 0.4, and nine in ten within 1.1."}, "notes": ["A Grüneisen parameter is −d ln ν/d ln V, and a slope is that times the frequency over the bulk modulus, both at zero pressure and 0 K.", "Under 50 cm⁻¹ neither a Grüneisen parameter nor a slope counts as a value, since a small error in the forces can change them much.", "In our tests, two codes' Grüneisen parameters differed by up to 0.15 for lines above 170 cm⁻¹, and mostly by up to 0.4 for those from 90 to 150, and none under 90 was compared. For a line near 90 cm⁻¹ that pressure softens fast, they were −5.9 and −4.4.", "Polar modes are taken at their transverse frequencies.", "The remaining notes are on the crystal's structure and ground state.", "The gap in r²SCAN is typically 20 to 30% too narrow, by our tests."], "values": {"highest_mode_slope_cm-1_per_GPa": 6.5, "highest_mode_gruneisen_parameter": 0.34, "least_gruneisen_parameter_of_modes_from_50_cm-1": -1.6, "modes": [{"frequency_cm-1": 35, "symmetry": "Au", "allowed_in": "neither Raman nor infrared", "gruneisen_parameter": null, "slope_cm-1_per_GPa": null, "kinetic_energy_and_motion": "La 69%, O 20%"}, {"frequency_cm-1": 64, "symmetry": "Ag", "allowed_in": "Raman", "gruneisen_parameter": 2.2, "slope_cm-1_per_GPa": 1.7, "kinetic_energy_and_motion": "La 70%, O 20%"}, {"frequency_cm-1": 74, "symmetry": "Au", "allowed_in": "neither Raman nor infrared", "gruneisen_parameter": -1.2, "slope_cm-1_per_GPa": -1.0, "kinetic_energy_and_motion": "O 61%, B 15%"}, {"frequency_cm-1": 74, "symmetry": "B3g", "allowed_in": "Raman", "gruneisen_parameter": 2.5, "slope_cm-1_per_GPa": 2.2, "kinetic_energy_and_motion": "La 75%, O 19%"}, {"frequency_cm-1": 75, "symmetry": "B1u", "allowed_in": "infrared", "gruneisen_parameter": 0.5, "slope_cm-1_per_GPa": 0.4, "kinetic_energy_and_motion": "O 52%, La 30%"}, {"frequency_cm-1": 82, "symmetry": "B2u", "allowed_in": "infrared", "gruneisen_parameter": 1.0, "slope_cm-1_per_GPa": 1.0, "kinetic_energy_and_motion": "La 56%, O 21%, F 19%"}, {"frequency_cm-1": 83, "symmetry": "Ag", "allowed_in": "Raman", "gruneisen_parameter": 2.4, "slope_cm-1_per_GPa": 2.4, "kinetic_energy_and_motion": "La 72%, O 21%"}, {"frequency_cm-1": 83, "symmetry": "B1u", "allowed_in": "infrared", "gruneisen_parameter": 0.4, "slope_cm-1_per_GPa": 0.4, "kinetic_energy_and_motion": "La 70%, O 23%"}, {"frequency_cm-1": 90, "symmetry": "B2g", "allowed_in": "Raman", "gruneisen_parameter": -1.6, "slope_cm-1_per_GPa": -1.8, "kinetic_energy_and_motion": "O 68%"}, {"frequency_cm-1": 91, "symmetry": "B1g", "allowed_in": "Raman", "gruneisen_parameter": -0.2, "slope_cm-1_per_GPa": -0.2, "kinetic_energy_and_motion": "O 58%, B 21%, La 15%"}, {"frequency_cm-1": 91, "symmetry": "B3g", "allowed_in": "Raman", "gruneisen_parameter": -1.0, "slope_cm-1_per_GPa": -1.1, "kinetic_energy_and_motion": "O 76%, B 17%"}, {"frequency_cm-1": 92, "symmetry": "B3u", "allowed_in": "infrared", "gruneisen_parameter": 0.8, "slope_cm-1_per_GPa": 0.8, "kinetic_energy_and_motion": "La 54%, O 40%"}, {"frequency_cm-1": 92, "symmetry": "Ag", "allowed_in": "Raman", "gruneisen_parameter": 1.3, "slope_cm-1_per_GPa": 1.5, "kinetic_energy_and_motion": "O 53%, La 27%"}, {"frequency_cm-1": 102, "symmetry": "B2u", "allowed_in": "infrared", "gruneisen_parameter": 1.4, "slope_cm-1_per_GPa": 1.8, "kinetic_energy_and_motion": "O 48%, La 34%"}, {"frequency_cm-1": 103, "symmetry": "B1g", "allowed_in": "Raman", "gruneisen_parameter": 0.3, "slope_cm-1_per_GPa": 0.4, "kinetic_energy_and_motion": "La 66%, O 25%"}, {"frequency_cm-1": 104, "symmetry": "B1u", "allowed_in": "infrared", "gruneisen_parameter": 1.0, "slope_cm-1_per_GPa": 1.3, "kinetic_energy_and_motion": "La 68%, O 20%"}, {"frequency_cm-1": 105, "symmetry": "Au", "allowed_in": "neither Raman nor infrared", "gruneisen_parameter": 0.8, "slope_cm-1_per_GPa": 0.9, "kinetic_energy_and_motion": "La 67%, O 18%"}, {"frequency_cm-1": 108, "symmetry": "B3g", "allowed_in": "Raman", "gruneisen_parameter": 0.9, "slope_cm-1_per_GPa": 1.2, "kinetic_energy_and_motion": "La 46%, F 26%, O 25%"}, {"frequency_cm-1": 110, "symmetry": "B2g", "allowed_in": "Raman", "gruneisen_parameter": 1.6, "slope_cm-1_per_GPa": 2.2, "kinetic_energy_and_motion": "La 62%, O 27%"}, {"frequency_cm-1": 112, "symmetry": "B3u", "allowed_in": "infrared", "gruneisen_parameter": -0.5, "slope_cm-1_per_GPa": -0.6, "kinetic_energy_and_motion": "O 50%, F 24%, La 18%"}, {"frequency_cm-1": 113, "symmetry": "B1g", "allowed_in": "Raman", "gruneisen_parameter": 0.7, "slope_cm-1_per_GPa": 1.0, "kinetic_energy_and_motion": "O 51%, La 39%"}, {"frequency_cm-1": 117, "symmetry": "Au", "allowed_in": "neither Raman nor infrared", "gruneisen_parameter": 1.3, "slope_cm-1_per_GPa": 1.8, "kinetic_energy_and_motion": "O 64%, La 22%"}, {"frequency_cm-1": 118, "symmetry": "B2g", "allowed_in": "Raman", "gruneisen_parameter": 1.9, "slope_cm-1_per_GPa": 2.7, "kinetic_energy_and_motion": "La 44%, O 43%"}, {"frequency_cm-1": 127, "symmetry": "B3u", "allowed_in": "infrared", "gruneisen_parameter": 1.8, "slope_cm-1_per_GPa": 2.8, "kinetic_energy_and_motion": "O 39%, La 29%, F 27%"}, {"frequency_cm-1": 128, "symmetry": "Ag", "allowed_in": "Raman", "gruneisen_parameter": 0.4, "slope_cm-1_per_GPa": 0.6, "kinetic_energy_and_motion": "La 49%, O 36%"}, {"frequency_cm-1": 135, "symmetry": "B3u", "allowed_in": "infrared", "gruneisen_parameter": 2.6, "slope_cm-1_per_GPa": 4.4, "kinetic_energy_and_motion": "La 45%, F 34%, O 19%"}, {"frequency_cm-1": 136, "symmetry": "B1u", "allowed_in": "infrared", "gruneisen_parameter": 1.2, "slope_cm-1_per_GPa": 2.1, "kinetic_energy_and_motion": "O 60%, F 21%"}, {"frequency_cm-1": 137, "symmetry": "B3g", "allowed_in": "Raman", "gruneisen_parameter": 0.3, "slope_cm-1_per_GPa": 0.5, "kinetic_energy_and_motion": "O 54%, La 34%"}, {"frequency_cm-1": 138, "symmetry": "B3g", "allowed_in": "Raman", "gruneisen_parameter": 1.1, "slope_cm-1_per_GPa": 1.8, "kinetic_energy_and_motion": "La 88%"}, {"frequency_cm-1": 139, "symmetry": "Au", "allowed_in": "neither Raman nor infrared", "gruneisen_parameter": 1.7, "slope_cm-1_per_GPa": 2.9, "kinetic_energy_and_motion": "F 48%, O 28%, La 23%"}, {"frequency_cm-1": 141, "symmetry": "B2u", "allowed_in": "infrared", "gruneisen_parameter": 2.6, "slope_cm-1_per_GPa": 4.5, "kinetic_energy_and_motion": "La 39%, F 29%, O 25%"}, {"frequency_cm-1": 144, "symmetry": "Ag", "allowed_in": "Raman", "gruneisen_parameter": -0.1, "slope_cm-1_per_GPa": -0.1, "kinetic_energy_and_motion": "O 70%, F 21%"}, {"frequency_cm-1": 144, "symmetry": "B2u", "allowed_in": "infrared", "gruneisen_parameter": 0.7, "slope_cm-1_per_GPa": 1.2, "kinetic_energy_and_motion": "O 52%, F 23%, La 21%"}, {"frequency_cm-1": 147, "symmetry": "B2g", "allowed_in": "Raman", "gruneisen_parameter": 1.3, "slope_cm-1_per_GPa": 2.4, "kinetic_energy_and_motion": "La 73%, O 19%"}, {"frequency_cm-1": 149, "symmetry": "B1u", "allowed_in": "infrared", "gruneisen_parameter": 0.7, "slope_cm-1_per_GPa": 1.3, "kinetic_energy_and_motion": "O 57%, F 28%"}, {"frequency_cm-1": 150, "symmetry": "Au", "allowed_in": "neither Raman nor infrared", "gruneisen_parameter": 1.2, "slope_cm-1_per_GPa": 2.2, "kinetic_energy_and_motion": "La 59%, O 32%"}, {"frequency_cm-1": 155, "symmetry": "Ag", "allowed_in": "Raman", "gruneisen_parameter": 1.0, "slope_cm-1_per_GPa": 1.9, "kinetic_energy_and_motion": "O 59%, La 19%, B 16%"}, {"frequency_cm-1": 157, "symmetry": "B3u", "allowed_in": "infrared", "gruneisen_parameter": 0.3, "slope_cm-1_per_GPa": 0.6, "kinetic_energy_and_motion": "O 66%, F 22%"}, {"frequency_cm-1": 159, "symmetry": "B1g", "allowed_in": "Raman", "gruneisen_parameter": 0.9, "slope_cm-1_per_GPa": 1.9, "kinetic_energy_and_motion": "O 68%, La 23%"}, {"frequency_cm-1": 161, "symmetry": "B1g", "allowed_in": "Raman", "gruneisen_parameter": 1.5, "slope_cm-1_per_GPa": 2.9, "kinetic_energy_and_motion": "La 65%, O 17%, F 16%"}, {"frequency_cm-1": 162, "symmetry": "B2g", "allowed_in": "Raman", "gruneisen_parameter": -0.7, "slope_cm-1_per_GPa": -1.4, "kinetic_energy_and_motion": "O 82%"}, {"frequency_cm-1": 163, "symmetry": "B2u", "allowed_in": "infrared", "gruneisen_parameter": 0.7, "slope_cm-1_per_GPa": 1.5, "kinetic_energy_and_motion": "O 64%, La 24%"}, {"frequency_cm-1": 166, "symmetry": "B3u", "allowed_in": "infrared", "gruneisen_parameter": 1.4, "slope_cm-1_per_GPa": 2.9, "kinetic_energy_and_motion": "La 66%, O 23%"}, {"frequency_cm-1": 167, "symmetry": "B3g", "allowed_in": "Raman", "gruneisen_parameter": 0.8, "slope_cm-1_per_GPa": 1.5, "kinetic_energy_and_motion": "O 63%, F 16%"}, {"frequency_cm-1": 169, "symmetry": "B1u", "allowed_in": "infrared", "gruneisen_parameter": 1.1, "slope_cm-1_per_GPa": 2.3, "kinetic_energy_and_motion": "O 68%, F 25%"}, {"frequency_cm-1": 171, "symmetry": "B2u", "allowed_in": "infrared", "gruneisen_parameter": 1.07, "slope_cm-1_per_GPa": 2.2, "kinetic_energy_and_motion": "O 49%, F 25%, La 19%"}, {"frequency_cm-1": 173, "symmetry": "B1g", "allowed_in": "Raman", "gruneisen_parameter": 0.63, "slope_cm-1_per_GPa": 1.3, "kinetic_energy_and_motion": "O 60%, La 34%"}, {"frequency_cm-1": 177, "symmetry": "B3g", "allowed_in": "Raman", "gruneisen_parameter": 1.3, "slope_cm-1_per_GPa": 2.8, "kinetic_energy_and_motion": "O 52%, La 24%"}, {"frequency_cm-1": 183, "symmetry": "Au", "allowed_in": "neither Raman nor infrared", "gruneisen_parameter": 0.74, "slope_cm-1_per_GPa": 1.7, "kinetic_energy_and_motion": "O 63%, F 26%"}, {"frequency_cm-1": 185, "symmetry": "Ag", "allowed_in": "Raman", "gruneisen_parameter": 0.42, "slope_cm-1_per_GPa": 0.9, "kinetic_energy_and_motion": "F 59%, O 33%"}, {"frequency_cm-1": 188, "symmetry": "B2u", "allowed_in": "infrared", "gruneisen_parameter": 1.48, "slope_cm-1_per_GPa": 3.4, "kinetic_energy_and_motion": "O 68%, B 19%"}, {"frequency_cm-1": 190, "symmetry": "Ag", "allowed_in": "Raman", "gruneisen_parameter": 1.96, "slope_cm-1_per_GPa": 4.5, "kinetic_energy_and_motion": "O 54%, La 26%"}, {"frequency_cm-1": 191, "symmetry": "B1u", "allowed_in": "infrared", "gruneisen_parameter": 1.49, "slope_cm-1_per_GPa": 3.5, "kinetic_energy_and_motion": "O 52%, F 28%, B 17%"}, {"frequency_cm-1": 192, "symmetry": "B2g", "allowed_in": "Raman", "gruneisen_parameter": 1.72, "slope_cm-1_per_GPa": 4.0, "kinetic_energy_and_motion": "F 66%, La 28%"}, {"frequency_cm-1": 196, "symmetry": "Ag", "allowed_in": "Raman", "gruneisen_parameter": 1.36, "slope_cm-1_per_GPa": 3.2, "kinetic_energy_and_motion": "O 50%, La 23%, F 20%"}, {"frequency_cm-1": 198, "symmetry": "B3g", "allowed_in": "Raman", "gruneisen_parameter": 1.33, "slope_cm-1_per_GPa": 3.2, "kinetic_energy_and_motion": "O 45%, F 35%"}, {"frequency_cm-1": 200, "symmetry": "B1g", "allowed_in": "Raman", "gruneisen_parameter": 1.56, "slope_cm-1_per_GPa": 3.8, "kinetic_energy_and_motion": "F 67%, O 17%"}, {"frequency_cm-1": 201, "symmetry": "B2g", "allowed_in": "Raman", "gruneisen_parameter": 0.98, "slope_cm-1_per_GPa": 2.4, "kinetic_energy_and_motion": "La 48%, O 41%"}, {"frequency_cm-1": 209, "symmetry": "Au", "allowed_in": "neither Raman nor infrared", "gruneisen_parameter": 1.08, "slope_cm-1_per_GPa": 2.7, "kinetic_energy_and_motion": "F 69%, O 21%"}, {"frequency_cm-1": 209, "symmetry": "B2u", "allowed_in": "infrared", "gruneisen_parameter": 1.6, "slope_cm-1_per_GPa": 4.1, "kinetic_energy_and_motion": "O 56%, F 28%"}, {"frequency_cm-1": 213, "symmetry": "B1u", "allowed_in": "infrared", "gruneisen_parameter": 1.28, "slope_cm-1_per_GPa": 3.3, "kinetic_energy_and_motion": "F 49%, La 32%, O 17%"}, {"frequency_cm-1": 219, "symmetry": "B2g", "allowed_in": "Raman", "gruneisen_parameter": 0.74, "slope_cm-1_per_GPa": 2.0, "kinetic_energy_and_motion": "O 63%, F 18%"}, {"frequency_cm-1": 222, "symmetry": "B3u", "allowed_in": "infrared", "gruneisen_parameter": 1.61, "slope_cm-1_per_GPa": 4.3, "kinetic_energy_and_motion": "O 56%, F 29%"}, {"frequency_cm-1": 227, "symmetry": "B3g", "allowed_in": "Raman", "gruneisen_parameter": 1.3, "slope_cm-1_per_GPa": 3.6, "kinetic_energy_and_motion": "O 59%, F 26%"}, {"frequency_cm-1": 229, "symmetry": "Au", "allowed_in": "neither Raman nor infrared", "gruneisen_parameter": 0.96, "slope_cm-1_per_GPa": 2.7, "kinetic_energy_and_motion": "O 63%, La 15%"}, {"frequency_cm-1": 229, "symmetry": "B1g", "allowed_in": "Raman", "gruneisen_parameter": 0.04, "slope_cm-1_per_GPa": 0.1, "kinetic_energy_and_motion": "O 51%, La 27%, F 18%"}, {"frequency_cm-1": 234, "symmetry": "B3u", "allowed_in": "infrared", "gruneisen_parameter": 0.42, "slope_cm-1_per_GPa": 1.2, "kinetic_energy_and_motion": "O 58%, F 30%"}, {"frequency_cm-1": 238, "symmetry": "B1u", "allowed_in": "infrared", "gruneisen_parameter": 1.52, "slope_cm-1_per_GPa": 4.4, "kinetic_energy_and_motion": "O 51%, F 31%"}, {"frequency_cm-1": 242, "symmetry": "B2g", "allowed_in": "Raman", "gruneisen_parameter": 1.17, "slope_cm-1_per_GPa": 3.4, "kinetic_energy_and_motion": "F 63%, O 30%"}, {"frequency_cm-1": 247, "symmetry": "Ag", "allowed_in": "Raman", "gruneisen_parameter": 1.82, "slope_cm-1_per_GPa": 5.5, "kinetic_energy_and_motion": "O 53%, F 38%"}, {"frequency_cm-1": 249, "symmetry": "B1g", "allowed_in": "Raman", "gruneisen_parameter": 1.45, "slope_cm-1_per_GPa": 4.4, "kinetic_energy_and_motion": "F 54%, O 38%"}, {"frequency_cm-1": 254, "symmetry": "B3g", "allowed_in": "Raman", "gruneisen_parameter": 1.03, "slope_cm-1_per_GPa": 3.2, "kinetic_energy_and_motion": "F 48%, O 46%"}, {"frequency_cm-1": 255, "symmetry": "B1u", "allowed_in": "infrared", "gruneisen_parameter": 2.26, "slope_cm-1_per_GPa": 7.0, "kinetic_energy_and_motion": "O 52%, F 31%"}, {"frequency_cm-1": 257, "symmetry": "B3u", "allowed_in": "infrared", "gruneisen_parameter": 0.8, "slope_cm-1_per_GPa": 2.5, "kinetic_energy_and_motion": "O 64%, F 23%"}, {"frequency_cm-1": 260, "symmetry": "B2u", "allowed_in": "infrared", "gruneisen_parameter": 1.31, "slope_cm-1_per_GPa": 4.2, "kinetic_energy_and_motion": "F 45%, O 42%"}, {"frequency_cm-1": 260, "symmetry": "B3g", "allowed_in": "Raman", "gruneisen_parameter": 1.37, "slope_cm-1_per_GPa": 4.3, "kinetic_energy_and_motion": "O 46%, F 42%"}, {"frequency_cm-1": 262, "symmetry": "B2g", "allowed_in": "Raman", "gruneisen_parameter": 1.32, "slope_cm-1_per_GPa": 4.2, "kinetic_energy_and_motion": "O 77%"}, {"frequency_cm-1": 265, "symmetry": "Au", "allowed_in": "neither Raman nor infrared", "gruneisen_parameter": 1.75, "slope_cm-1_per_GPa": 5.7, "kinetic_energy_and_motion": "O 60%, F 33%"}, {"frequency_cm-1": 270, "symmetry": "B1g", "allowed_in": "Raman", "gruneisen_parameter": 1.16, "slope_cm-1_per_GPa": 3.8, "kinetic_energy_and_motion": "F 48%, O 45%"}, {"frequency_cm-1": 272, "symmetry": "Ag", "allowed_in": "Raman", "gruneisen_parameter": 0.71, "slope_cm-1_per_GPa": 2.4, "kinetic_energy_and_motion": "F 62%, O 36%"}, {"frequency_cm-1": 273, "symmetry": "B2u", "allowed_in": "infrared", "gruneisen_parameter": 1.47, "slope_cm-1_per_GPa": 4.9, "kinetic_energy_and_motion": "F 42%, O 31%, La 26%"}, {"frequency_cm-1": 274, "symmetry": "B3u", "allowed_in": "infrared", "gruneisen_parameter": 2.13, "slope_cm-1_per_GPa": 7.1, "kinetic_energy_and_motion": "F 46%, O 42%"}, {"frequency_cm-1": 285, "symmetry": "B1g", "allowed_in": "Raman", "gruneisen_parameter": 1.36, "slope_cm-1_per_GPa": 4.7, "kinetic_energy_and_motion": "O 71%"}, {"frequency_cm-1": 287, "symmetry": "Au", "allowed_in": "neither Raman nor infrared", "gruneisen_parameter": 1.44, "slope_cm-1_per_GPa": 5.0, "kinetic_energy_and_motion": "O 68%"}, {"frequency_cm-1": 290, "symmetry": "B2g", "allowed_in": "Raman", "gruneisen_parameter": 0.92, "slope_cm-1_per_GPa": 3.3, "kinetic_energy_and_motion": "O 54%, F 35%"}, {"frequency_cm-1": 320, "symmetry": "B3g", "allowed_in": "Raman", "gruneisen_parameter": 1.07, "slope_cm-1_per_GPa": 4.2, "kinetic_energy_and_motion": "O 53%, F 37%"}, {"frequency_cm-1": 327, "symmetry": "B2u", "allowed_in": "infrared", "gruneisen_parameter": 0.68, "slope_cm-1_per_GPa": 2.7, "kinetic_energy_and_motion": "O 72%, F 18%"}, {"frequency_cm-1": 341, "symmetry": "Ag", "allowed_in": "Raman", "gruneisen_parameter": 1.0, "slope_cm-1_per_GPa": 4.1, "kinetic_energy_and_motion": "O 63%, F 28%"}, {"frequency_cm-1": 343, "symmetry": "B1u", "allowed_in": "infrared", "gruneisen_parameter": 0.49, "slope_cm-1_per_GPa": 2.0, "kinetic_energy_and_motion": "O 86%"}, {"frequency_cm-1": 345, "symmetry": "B2g", "allowed_in": "Raman", "gruneisen_parameter": 1.67, "slope_cm-1_per_GPa": 7.0, "kinetic_energy_and_motion": "F 65%, O 28%"}, {"frequency_cm-1": 353, "symmetry": "B1g", "allowed_in": "Raman", "gruneisen_parameter": 1.6, "slope_cm-1_per_GPa": 6.9, "kinetic_energy_and_motion": "F 59%, O 34%"}, {"frequency_cm-1": 356, "symmetry": "Ag", "allowed_in": "Raman", "gruneisen_parameter": 1.48, "slope_cm-1_per_GPa": 6.4, "kinetic_energy_and_motion": "O 55%, F 41%"}, {"frequency_cm-1": 356, "symmetry": "Au", "allowed_in": "neither Raman nor infrared", "gruneisen_parameter": 1.39, "slope_cm-1_per_GPa": 6.0, "kinetic_energy_and_motion": "F 49%, O 40%"}, {"frequency_cm-1": 363, "symmetry": "B3g", "allowed_in": "Raman", "gruneisen_parameter": 1.28, "slope_cm-1_per_GPa": 5.7, "kinetic_energy_and_motion": "O 62%, F 34%"}, {"frequency_cm-1": 385, "symmetry": "B3u", "allowed_in": "infrared", "gruneisen_parameter": 1.57, "slope_cm-1_per_GPa": 7.3, "kinetic_energy_and_motion": "O 48%, F 45%"}, {"frequency_cm-1": 390, "symmetry": "B1u", "allowed_in": "infrared", "gruneisen_parameter": 0.54, "slope_cm-1_per_GPa": 2.6, "kinetic_energy_and_motion": "O 93%"}, {"frequency_cm-1": 394, "symmetry": "B2u", "allowed_in": "infrared", "gruneisen_parameter": 0.81, "slope_cm-1_per_GPa": 3.9, "kinetic_energy_and_motion": "O 66%, F 25%"}, {"frequency_cm-1": 398, "symmetry": "B3g", "allowed_in": "Raman", "gruneisen_parameter": 0.69, "slope_cm-1_per_GPa": 3.3, "kinetic_energy_and_motion": "O 91%"}, {"frequency_cm-1": 402, "symmetry": "Ag", "allowed_in": "Raman", "gruneisen_parameter": 0.69, "slope_cm-1_per_GPa": 3.4, "kinetic_energy_and_motion": "O 95%"}, {"frequency_cm-1": 412, "symmetry": "B1u", "allowed_in": "infrared", "gruneisen_parameter": 1.43, "slope_cm-1_per_GPa": 7.2, "kinetic_energy_and_motion": "F 53%, O 40%"}, {"frequency_cm-1": 412, "symmetry": "B2u", "allowed_in": "infrared", "gruneisen_parameter": 1.06, "slope_cm-1_per_GPa": 5.3, "kinetic_energy_and_motion": "O 77%, F 18%"}, {"frequency_cm-1": 436, "symmetry": "Au", "allowed_in": "neither Raman nor infrared", "gruneisen_parameter": 0.38, "slope_cm-1_per_GPa": 2.0, "kinetic_energy_and_motion": "O 79%, B 19%"}, {"frequency_cm-1": 440, "symmetry": "B2g", "allowed_in": "Raman", "gruneisen_parameter": 0.36, "slope_cm-1_per_GPa": 1.9, "kinetic_energy_and_motion": "O 77%, B 21%"}, {"frequency_cm-1": 443, "symmetry": "B3u", "allowed_in": "infrared", "gruneisen_parameter": 0.41, "slope_cm-1_per_GPa": 2.2, "kinetic_energy_and_motion": "O 79%, B 18%"}, {"frequency_cm-1": 448, "symmetry": "B1g", "allowed_in": "Raman", "gruneisen_parameter": 0.48, "slope_cm-1_per_GPa": 2.6, "kinetic_energy_and_motion": "O 76%, B 18%"}, {"frequency_cm-1": 484, "symmetry": "B3u", "allowed_in": "infrared", "gruneisen_parameter": 0.38, "slope_cm-1_per_GPa": 2.3, "kinetic_energy_and_motion": "O 77%, B 23%"}, {"frequency_cm-1": 490, "symmetry": "B1g", "allowed_in": "Raman", "gruneisen_parameter": 0.35, "slope_cm-1_per_GPa": 2.1, "kinetic_energy_and_motion": "O 75%, B 24%"}, {"frequency_cm-1": 495, "symmetry": "Au", "allowed_in": "neither Raman nor infrared", "gruneisen_parameter": 0.35, "slope_cm-1_per_GPa": 2.1, "kinetic_energy_and_motion": "O 75%, B 23%"}, {"frequency_cm-1": 498, "symmetry": "B2g", "allowed_in": "Raman", "gruneisen_parameter": 0.46, "slope_cm-1_per_GPa": 2.8, "kinetic_energy_and_motion": "O 75%, B 21%"}, {"frequency_cm-1": 523, "symmetry": "B2g", "allowed_in": "Raman", "gruneisen_parameter": 0.14, "slope_cm-1_per_GPa": 0.9, "kinetic_energy_and_motion": "O 80%, B 19%"}, {"frequency_cm-1": 528, "symmetry": "B3u", "allowed_in": "infrared", "gruneisen_parameter": 0.14, "slope_cm-1_per_GPa": 0.9, "kinetic_energy_and_motion": "O 86%"}, {"frequency_cm-1": 530, "symmetry": "Au", "allowed_in": "neither Raman nor infrared", "gruneisen_parameter": 0.27, "slope_cm-1_per_GPa": 1.8, "kinetic_energy_and_motion": "O 80%, B 18%"}, {"frequency_cm-1": 533, "symmetry": "B1g", "allowed_in": "Raman", "gruneisen_parameter": 0.19, "slope_cm-1_per_GPa": 1.2, "kinetic_energy_and_motion": "O 87%"}, {"frequency_cm-1": 560, "symmetry": "B2g", "allowed_in": "Raman", "gruneisen_parameter": 0.37, "slope_cm-1_per_GPa": 2.5, "kinetic_energy_and_motion": "O 84%, B 16%"}, {"frequency_cm-1": 562, "symmetry": "Au", "allowed_in": "neither Raman nor infrared", "gruneisen_parameter": 0.39, "slope_cm-1_per_GPa": 2.7, "kinetic_energy_and_motion": "O 85%"}, {"frequency_cm-1": 565, "symmetry": "B1g", "allowed_in": "Raman", "gruneisen_parameter": 0.35, "slope_cm-1_per_GPa": 2.4, "kinetic_energy_and_motion": "O 82%, B 18%"}, {"frequency_cm-1": 565, "symmetry": "B3u", "allowed_in": "infrared", "gruneisen_parameter": 0.35, "slope_cm-1_per_GPa": 2.4, "kinetic_energy_and_motion": "O 82%, B 17%"}, {"frequency_cm-1": 641, "symmetry": "Ag", "allowed_in": "Raman", "gruneisen_parameter": 0.04, "slope_cm-1_per_GPa": 0.3, "kinetic_energy_and_motion": "O 54%, B 46%"}, {"frequency_cm-1": 641, "symmetry": "B2u", "allowed_in": "infrared", "gruneisen_parameter": 0.14, "slope_cm-1_per_GPa": 1.1, "kinetic_energy_and_motion": "O 59%, B 41%"}, {"frequency_cm-1": 645, "symmetry": "B3g", "allowed_in": "Raman", "gruneisen_parameter": 0.16, "slope_cm-1_per_GPa": 1.2, "kinetic_energy_and_motion": "O 64%, B 36%"}, {"frequency_cm-1": 645, "symmetry": "Ag", "allowed_in": "Raman", "gruneisen_parameter": -0.11, "slope_cm-1_per_GPa": -0.8, "kinetic_energy_and_motion": "B 58%, O 42%"}, {"frequency_cm-1": 645, "symmetry": "B1u", "allowed_in": "infrared", "gruneisen_parameter": 0.19, "slope_cm-1_per_GPa": 1.5, "kinetic_energy_and_motion": "O 64%, B 36%"}, {"frequency_cm-1": 646, "symmetry": "B2u", "allowed_in": "infrared", "gruneisen_parameter": -0.18, "slope_cm-1_per_GPa": -1.4, "kinetic_energy_and_motion": "B 58%, O 41%"}, {"frequency_cm-1": 662, "symmetry": "B1u", "allowed_in": "infrared", "gruneisen_parameter": 0.0, "slope_cm-1_per_GPa": 0.0, "kinetic_energy_and_motion": "O 57%, B 42%"}, {"frequency_cm-1": 664, "symmetry": "B3g", "allowed_in": "Raman", "gruneisen_parameter": -0.01, "slope_cm-1_per_GPa": -0.1, "kinetic_energy_and_motion": "O 55%, B 45%"}, {"frequency_cm-1": 666, "symmetry": "Au", "allowed_in": "neither Raman nor infrared", "gruneisen_parameter": -0.21, "slope_cm-1_per_GPa": -1.7, "kinetic_energy_and_motion": "B 81%, O 19%"}, {"frequency_cm-1": 667, "symmetry": "B2g", "allowed_in": "Raman", "gruneisen_parameter": -0.21, "slope_cm-1_per_GPa": -1.7, "kinetic_energy_and_motion": "B 80%, O 19%"}, {"frequency_cm-1": 669, "symmetry": "B2u", "allowed_in": "infrared", "gruneisen_parameter": 0.06, "slope_cm-1_per_GPa": 0.5, "kinetic_energy_and_motion": "B 56%, O 44%"}, {"frequency_cm-1": 670, "symmetry": "B1g", "allowed_in": "Raman", "gruneisen_parameter": -0.14, "slope_cm-1_per_GPa": -1.1, "kinetic_energy_and_motion": "B 76%, O 24%"}, {"frequency_cm-1": 670, "symmetry": "Ag", "allowed_in": "Raman", "gruneisen_parameter": 0.07, "slope_cm-1_per_GPa": 0.6, "kinetic_energy_and_motion": "B 54%, O 46%"}, {"frequency_cm-1": 670, "symmetry": "B3u", "allowed_in": "infrared", "gruneisen_parameter": -0.12, "slope_cm-1_per_GPa": -1.0, "kinetic_energy_and_motion": "B 76%, O 24%"}, {"frequency_cm-1": 677, "symmetry": "B3u", "allowed_in": "infrared", "gruneisen_parameter": -0.23, "slope_cm-1_per_GPa": -1.9, "kinetic_energy_and_motion": "B 74%, O 25%"}, {"frequency_cm-1": 679, "symmetry": "B1g", "allowed_in": "Raman", "gruneisen_parameter": -0.22, "slope_cm-1_per_GPa": -1.8, "kinetic_energy_and_motion": "B 75%, O 24%"}, {"frequency_cm-1": 681, "symmetry": "B1u", "allowed_in": "infrared", "gruneisen_parameter": 0.04, "slope_cm-1_per_GPa": 0.3, "kinetic_energy_and_motion": "B 61%, O 38%"}, {"frequency_cm-1": 683, "symmetry": "B3g", "allowed_in": "Raman", "gruneisen_parameter": 0.02, "slope_cm-1_per_GPa": 0.2, "kinetic_energy_and_motion": "B 62%, O 37%"}, {"frequency_cm-1": 714, "symmetry": "Ag", "allowed_in": "Raman", "gruneisen_parameter": 0.03, "slope_cm-1_per_GPa": 0.3, "kinetic_energy_and_motion": "O 65%, B 35%"}, {"frequency_cm-1": 716, "symmetry": "B2u", "allowed_in": "infrared", "gruneisen_parameter": 0.05, "slope_cm-1_per_GPa": 0.5, "kinetic_energy_and_motion": "O 64%, B 35%"}, {"frequency_cm-1": 722, "symmetry": "Au", "allowed_in": "neither Raman nor infrared", "gruneisen_parameter": -0.06, "slope_cm-1_per_GPa": -0.5, "kinetic_energy_and_motion": "B 70%, O 30%"}, {"frequency_cm-1": 724, "symmetry": "B2g", "allowed_in": "Raman", "gruneisen_parameter": -0.06, "slope_cm-1_per_GPa": -0.5, "kinetic_energy_and_motion": "B 70%, O 30%"}, {"frequency_cm-1": 727, "symmetry": "B3g", "allowed_in": "Raman", "gruneisen_parameter": 0.01, "slope_cm-1_per_GPa": 0.1, "kinetic_energy_and_motion": "O 54%, B 46%"}, {"frequency_cm-1": 727, "symmetry": "B1u", "allowed_in": "infrared", "gruneisen_parameter": 0.03, "slope_cm-1_per_GPa": 0.2, "kinetic_energy_and_motion": "O 53%, B 47%"}, {"frequency_cm-1": 746, "symmetry": "B3g", "allowed_in": "Raman", "gruneisen_parameter": 0.26, "slope_cm-1_per_GPa": 2.4, "kinetic_energy_and_motion": "O 79%, B 21%"}, {"frequency_cm-1": 748, "symmetry": "B1u", "allowed_in": "infrared", "gruneisen_parameter": 0.25, "slope_cm-1_per_GPa": 2.3, "kinetic_energy_and_motion": "O 77%, B 22%"}, {"frequency_cm-1": 751, "symmetry": "Ag", "allowed_in": "Raman", "gruneisen_parameter": 0.28, "slope_cm-1_per_GPa": 2.6, "kinetic_energy_and_motion": "O 79%, B 21%"}, {"frequency_cm-1": 752, "symmetry": "B2u", "allowed_in": "infrared", "gruneisen_parameter": 0.28, "slope_cm-1_per_GPa": 2.6, "kinetic_energy_and_motion": "O 79%, B 21%"}, {"frequency_cm-1": 900, "symmetry": "B3u", "allowed_in": "infrared", "gruneisen_parameter": 0.29, "slope_cm-1_per_GPa": 3.2, "kinetic_energy_and_motion": "O 82%, B 18%"}, {"frequency_cm-1": 901, "symmetry": "Au", "allowed_in": "neither Raman nor infrared", "gruneisen_parameter": 0.3, "slope_cm-1_per_GPa": 3.3, "kinetic_energy_and_motion": "O 80%, B 19%"}, {"frequency_cm-1": 903, "symmetry": "B2g", "allowed_in": "Raman", "gruneisen_parameter": 0.29, "slope_cm-1_per_GPa": 3.2, "kinetic_energy_and_motion": "O 81%, B 19%"}, {"frequency_cm-1": 904, "symmetry": "B1g", "allowed_in": "Raman", "gruneisen_parameter": 0.27, "slope_cm-1_per_GPa": 3.0, "kinetic_energy_and_motion": "O 81%, B 19%"}, {"frequency_cm-1": 923, "symmetry": "B1g", "allowed_in": "Raman", "gruneisen_parameter": 0.35, "slope_cm-1_per_GPa": 3.9, "kinetic_energy_and_motion": "O 78%, B 22%"}, {"frequency_cm-1": 926, "symmetry": "Au", "allowed_in": "neither Raman nor infrared", "gruneisen_parameter": 0.35, "slope_cm-1_per_GPa": 4.0, "kinetic_energy_and_motion": "O 78%, B 22%"}, {"frequency_cm-1": 929, "symmetry": "B3u", "allowed_in": "infrared", "gruneisen_parameter": 0.34, "slope_cm-1_per_GPa": 3.9, "kinetic_energy_and_motion": "O 78%, B 22%"}, {"frequency_cm-1": 930, "symmetry": "B2g", "allowed_in": "Raman", "gruneisen_parameter": 0.35, "slope_cm-1_per_GPa": 4.0, "kinetic_energy_and_motion": "O 77%, B 23%"}, {"frequency_cm-1": 1082, "symmetry": "Ag", "allowed_in": "Raman", "gruneisen_parameter": 0.28, "slope_cm-1_per_GPa": 3.7, "kinetic_energy_and_motion": "O 93%; stretches B–O"}, {"frequency_cm-1": 1082, "symmetry": "B2u", "allowed_in": "infrared", "gruneisen_parameter": 0.29, "slope_cm-1_per_GPa": 3.8, "kinetic_energy_and_motion": "O 93%; stretches B–O"}, {"frequency_cm-1": 1082, "symmetry": "B1u", "allowed_in": "infrared", "gruneisen_parameter": 0.29, "slope_cm-1_per_GPa": 3.8, "kinetic_energy_and_motion": "O 93%; stretches B–O"}, {"frequency_cm-1": 1083, "symmetry": "B3g", "allowed_in": "Raman", "gruneisen_parameter": 0.29, "slope_cm-1_per_GPa": 3.8, "kinetic_energy_and_motion": "O 93%; stretches B–O"}, {"frequency_cm-1": 1193, "symmetry": "B1u", "allowed_in": "infrared", "gruneisen_parameter": 0.42, "slope_cm-1_per_GPa": 6.2, "kinetic_energy_and_motion": "B 53%, O 47%; stretches B–O"}, {"frequency_cm-1": 1193, "symmetry": "Ag", "allowed_in": "Raman", "gruneisen_parameter": 0.42, "slope_cm-1_per_GPa": 6.1, "kinetic_energy_and_motion": "B 54%, O 46%; stretches B–O"}, {"frequency_cm-1": 1194, "symmetry": "B3g", "allowed_in": "Raman", "gruneisen_parameter": 0.42, "slope_cm-1_per_GPa": 6.2, "kinetic_energy_and_motion": "B 52%, O 48%; stretches B–O"}, {"frequency_cm-1": 1194, "symmetry": "B2u", "allowed_in": "infrared", "gruneisen_parameter": 0.43, "slope_cm-1_per_GPa": 6.2, "kinetic_energy_and_motion": "B 52%, O 48%; stretches B–O"}, {"frequency_cm-1": 1220, "symmetry": "B1u", "allowed_in": "infrared", "gruneisen_parameter": 0.36, "slope_cm-1_per_GPa": 5.4, "kinetic_energy_and_motion": "B 83%, O 17%; stretches B–O"}, {"frequency_cm-1": 1220, "symmetry": "Ag", "allowed_in": "Raman", "gruneisen_parameter": 0.34, "slope_cm-1_per_GPa": 5.0, "kinetic_energy_and_motion": "B 82%, O 18%; stretches B–O"}, {"frequency_cm-1": 1225, "symmetry": "B2u", "allowed_in": "infrared", "gruneisen_parameter": 0.34, "slope_cm-1_per_GPa": 5.1, "kinetic_energy_and_motion": "B 84%, O 16%; stretches B–O"}, {"frequency_cm-1": 1225, "symmetry": "B3g", "allowed_in": "Raman", "gruneisen_parameter": 0.37, "slope_cm-1_per_GPa": 5.5, "kinetic_energy_and_motion": "B 83%, O 17%; stretches B–O"}, {"frequency_cm-1": 1247, "symmetry": "B2g", "allowed_in": "Raman", "gruneisen_parameter": 0.28, "slope_cm-1_per_GPa": 4.3, "kinetic_energy_and_motion": "B 59%, O 41%; stretches B–O"}, {"frequency_cm-1": 1248, "symmetry": "Au", "allowed_in": "neither Raman nor infrared", "gruneisen_parameter": 0.28, "slope_cm-1_per_GPa": 4.3, "kinetic_energy_and_motion": "B 59%, O 41%; stretches B–O"}, {"frequency_cm-1": 1271, "symmetry": "B3u", "allowed_in": "infrared", "gruneisen_parameter": 0.3, "slope_cm-1_per_GPa": 4.7, "kinetic_energy_and_motion": "B 61%, O 39%; stretches B–O"}, {"frequency_cm-1": 1287, "symmetry": "B1g", "allowed_in": "Raman", "gruneisen_parameter": 0.29, "slope_cm-1_per_GPa": 4.6, "kinetic_energy_and_motion": "B 61%, O 38%; stretches B–O"}, {"frequency_cm-1": 1320, "symmetry": "Au", "allowed_in": "neither Raman nor infrared", "gruneisen_parameter": 0.42, "slope_cm-1_per_GPa": 6.8, "kinetic_energy_and_motion": "B 54%, O 46%; stretches B–O"}, {"frequency_cm-1": 1324, "symmetry": "B2g", "allowed_in": "Raman", "gruneisen_parameter": 0.4, "slope_cm-1_per_GPa": 6.4, "kinetic_energy_and_motion": "B 54%, O 46%; stretches B–O"}, {"frequency_cm-1": 1333, "symmetry": "B1g", "allowed_in": "Raman", "gruneisen_parameter": 0.42, "slope_cm-1_per_GPa": 6.9, "kinetic_energy_and_motion": "B 55%, O 45%; stretches B–O"}, {"frequency_cm-1": 1343, "symmetry": "B3u", "allowed_in": "infrared", "gruneisen_parameter": 0.44, "slope_cm-1_per_GPa": 7.2, "kinetic_energy_and_motion": "B 55%, O 45%; stretches B–O"}, {"frequency_cm-1": 1388, "symmetry": "Ag", "allowed_in": "Raman", "gruneisen_parameter": 0.3, "slope_cm-1_per_GPa": 5.1, "kinetic_energy_and_motion": "B 71%, O 29%; stretches B–O"}, {"frequency_cm-1": 1409, "symmetry": "B2u", "allowed_in": "infrared", "gruneisen_parameter": 0.28, "slope_cm-1_per_GPa": 4.9, "kinetic_energy_and_motion": "B 71%, O 29%; stretches B–O"}, {"frequency_cm-1": 1409, "symmetry": "B3u", "allowed_in": "infrared", "gruneisen_parameter": 0.21, "slope_cm-1_per_GPa": 3.7, "kinetic_energy_and_motion": "B 74%, O 25%; stretches B–O"}, {"frequency_cm-1": 1410, "symmetry": "Au", "allowed_in": "neither Raman nor infrared", "gruneisen_parameter": 0.23, "slope_cm-1_per_GPa": 4.0, "kinetic_energy_and_motion": "B 76%, O 24%; stretches B–O"}, {"frequency_cm-1": 1414, "symmetry": "B1u", "allowed_in": "infrared", "gruneisen_parameter": 0.32, "slope_cm-1_per_GPa": 5.6, "kinetic_energy_and_motion": "B 71%, O 28%; stretches B–O"}, {"frequency_cm-1": 1422, "symmetry": "B1g", "allowed_in": "Raman", "gruneisen_parameter": 0.19, "slope_cm-1_per_GPa": 3.3, "kinetic_energy_and_motion": "B 73%, O 27%; stretches B–O"}, {"frequency_cm-1": 1435, "symmetry": "B2g", "allowed_in": "Raman", "gruneisen_parameter": 0.23, "slope_cm-1_per_GPa": 4.0, "kinetic_energy_and_motion": "B 74%, O 26%; stretches B–O"}, {"frequency_cm-1": 1445, "symmetry": "B3g", "allowed_in": "Raman", "gruneisen_parameter": 0.26, "slope_cm-1_per_GPa": 4.6, "kinetic_energy_and_motion": "B 71%, O 29%; stretches B–O"}, {"frequency_cm-1": 1448, "symmetry": "B2g", "allowed_in": "Raman", "gruneisen_parameter": 0.33, "slope_cm-1_per_GPa": 5.9, "kinetic_energy_and_motion": "B 73%, O 27%; stretches B–O"}, {"frequency_cm-1": 1451, "symmetry": "B3u", "allowed_in": "infrared", "gruneisen_parameter": 0.36, "slope_cm-1_per_GPa": 6.4, "kinetic_energy_and_motion": "B 73%, O 27%; stretches B–O"}, {"frequency_cm-1": 1454, "symmetry": "B1g", "allowed_in": "Raman", "gruneisen_parameter": 0.36, "slope_cm-1_per_GPa": 6.4, "kinetic_energy_and_motion": "B 73%, O 27%; stretches B–O"}, {"frequency_cm-1": 1456, "symmetry": "B1u", "allowed_in": "infrared", "gruneisen_parameter": 0.3, "slope_cm-1_per_GPa": 5.3, "kinetic_energy_and_motion": "B 71%, O 29%; stretches B–O"}, {"frequency_cm-1": 1457, "symmetry": "Au", "allowed_in": "neither Raman nor infrared", "gruneisen_parameter": 0.35, "slope_cm-1_per_GPa": 6.3, "kinetic_energy_and_motion": "B 73%, O 27%; stretches B–O"}, {"frequency_cm-1": 1476, "symmetry": "Ag", "allowed_in": "Raman", "gruneisen_parameter": 0.31, "slope_cm-1_per_GPa": 5.6, "kinetic_energy_and_motion": "B 70%, O 30%; stretches B–O"}, {"frequency_cm-1": 1476, "symmetry": "B2u", "allowed_in": "infrared", "gruneisen_parameter": 0.33, "slope_cm-1_per_GPa": 6.0, "kinetic_energy_and_motion": "B 70%, O 30%; stretches B–O"}, {"frequency_cm-1": 1583, "symmetry": "B3g", "allowed_in": "Raman", "gruneisen_parameter": 0.34, "slope_cm-1_per_GPa": 6.5, "kinetic_energy_and_motion": "B 69%, O 31%; stretches B–O"}], "bulk_modulus_GPa": 82, "percent_change_of_axes_for_1_percent_of_volume": {"a": 0.52, "b": 0.22, "c": 0.25}}, "structure": {"cell": {"a": 7.324, "b": 8.245, "c": 12.676}, "sites": [["La", "8c", 0.2479, 0.1134, 0.0234], ["B", "8c", 0.1543, 0.66, 0.3274], ["B", "8c", 0.2392, 0.5899, 0.7286], ["O", "8c", 0.0732, 0.6032, 0.4139], ["O", "8c", 0.1907, 0.6729, 0.8202], ["O", "8c", 0.2063, 0.5702, 0.2407], ["O", "8c", 0.2281, 0.6435, 0.6305], ["F", "8c", 0.0689, 0.1342, 0.4505]], "relaxed_in": "r²SCAN", "starting_structure": "a calculated one from the Materials Project"}, "ground_state": {"method": "r²SCAN", "program": "dft", "energy_above_hull_meV_per_atom": 17, "magnetic_order": "none"}, "notes_on_the_results": {"notes": ["A separate calculation of its harmonic spectrum, by frozen waves, found no imaginary mode at its own wavevectors."]}, "run_times": {"this_property": ["r²SCAN relaxation in a fixed cell, 8 runs (64 atoms, 75 k-points): from 28 s (2 steps) to 89 s (6 steps) on 16 vCPUs (AMD EPYC), summing to 7.1 min.", "r²SCAN DFPT Γ-point phonons with their ground state, 3 runs (64 atoms, 18 k-points): 5.9 to 7.2 min each on 16 vCPUs (Intel Xeon), summing to 19 min.", "Together these used 7.0 vCPU-hours."]}}